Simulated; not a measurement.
{"formula": "SrLaO2Br", "space_group": "Cmcm", "property": "effective masses", "method": {"name": "r²SCAN without spin–orbit coupling or phonons, as the bare bands' conductivity masses, averaged over each edge's carriers at 300 K", "program": "The DFT code and BoltzTraP2 26.3.1", "known_error": "In our tests against HSE06 with spin–orbit coupling, r²SCAN's mean masses were 8% off for the electrons of 12 semiconductors and 13% off for the holes of nine, which were mostly too light."}, "notes": ["A carrier's mass is the harmonic mean over directions.", "The distance to the next band is the least at one k-point, among the states within 0.1 eV of the edge.", "Values are capped at 50 mₑ. A heavier mass is only rough, and the interpolation's noise can make it far too light.", "Coordinates of k are in the reciprocal axes of the conventional cell.", "The remaining notes are on the crystal's structure and ground state.", "The gap in r²SCAN is typically 20 to 30% too narrow, by our tests."], "values": {"electron_mass_mₑ": 0.53, "electron_masses_by_direction_mₑ": {"along c": 0.38, "along a": 0.39, "along b": 1.8}, "electron_density_of_states_mass_mₑ": 0.61, "effective_density_of_conduction_states_at_300_K_per_cm3": 1.2e+19, "conduction_bottom_at": "Γ", "distance_to_the_next_conduction_band_eV": 0.68, "hole_mass_mₑ": 2.1, "hole_masses_by_direction_mₑ": {"along c": 1.2, "along a": 1.7, "along b": "over 50"}, "hole_density_of_states_mass_mₑ": 8.5, "effective_density_of_valence_states_at_300_K_per_cm3": 6.2e+20, "valence_top_at": "zone-boundary point k = (0.5, 0.5, 0)", "distance_to_the_next_valence_band_eV": 0.0}, "structure": {"cell": {"a": 5.9, "b": 13.195, "c": 5.874}, "sites": [["Sr", "4c", 0, 0.0872, 0.25], ["La", "4c", 0, 0.4185, 0.25], ["O", "8e", 0.2622, 0, 0], ["Br", "4c", 0, 0.7518, 0.25]], "relaxed_in": "r²SCAN", "starting_structure": "a calculated one, made by putting other elements into a structure from the Materials Project or the Crystallography Open Database and relaxing it with the learned potential PET-OMat"}, "ground_state": {"method": "r²SCAN", "program": "dft", "energy_above_hull_meV_per_atom": 14, "magnetic_order": "none"}, "notes_on_the_results": {"notes": ["Holes, whose edge lies at the zone-boundary point k = (0.5, 0.5, 0): 1.19 mₑ along c, 1.69 along a and 200 along b, with a harmonic mean of 2.09. Their density-of-states mass, with all bands and valleys, is 8.48 mₑ. At the edge's own wavevector, the next band lies 0.07 eV lower. Among the states within 0.1 eV of the edge, that vertical distance falls to zero."]}, "run_times": {"this_property": ["r²SCAN single point with band energies, 3 runs (10 atoms, 36 k-points): from 7 s (bands at 1 k-point) to 14 s (bands at 67 k-points) on 4 vCPUs (Intel Xeon), summing to 34 s.", "r²SCAN single point with band energies, 4 runs (10 atoms, 36 k-points): from 5 s (bands at 256 k-points) to 11 s (bands at 320 k-points) on 16 vCPUs, summing to 30 s.", "BoltzTraP2, band interpolation and Boltzmann transport (10 atoms, 5 bands, 626 irreducible k-points): 21 s on 4 vCPUs (AMD EPYC).", "Together these used 12 vCPU-minutes."]}}